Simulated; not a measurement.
{"kind": "the pinning of a ferroelectric domain wall by a point defect", "material": "HfO₂", "phase": "the polar orthorhombic phase (Pca2₁), with its long axis a, its polar and spacer layers of oxygen stacked along b, and its polar axis c. Its non-polar parent is taken as the cubic fluorite", "condition": "a bulk crystal strained across its polar axis, by +1% in both directions, with c relaxed, as in a film", "wall": "180° wall on (010), with the tetragonal pattern kept and the polar layers in register", "domains": "B is A under the operation (−a,b,−c) about a cation's site of the cubic fluorite. The tetragonal pattern is the oxygen columns' alternating shift along a.", "route": "As the wall moves, each oxygen stays within its own tetrahedron of cations.", "defect": "Al in place of Hf, with a charge of −1", "site": "at (0, 0, 0) of the non-polar parent's cell", "method": "Plane-wave PAW DFT at 0 K, with no applied field and no zero-point energy, in our DFT code, whose builds are named with the runs below. The main method is r²SCAN+rVV10, on whose forces the structures were relaxed. The periodic cell has 216 sites and two walls, and is 46 Å long. Its vectors are held at the clean cell's, midway through a step. The defect repeats every 7.3 Å along the wall, one to 53 Å², and every energy is for that area. A uniform background balances its charge, with no correction. Its images make a charged sheet, whose field can attract a wall that is more polarisable than a domain. One wall was put at 4 places, 5.1 Å apart. At each, the defect began on its own site, wherever the switching had carried that, and its diffusion wasn't searched. Deep in a domain the defect lies 14.0 Å or more from either wall. Each time DFT relaxed it, the learned potential PET-MAD then relaxed 11 shaken copies, and DFT tried the lowest other forms that it found, and those from the wall's other places, if any. PET-MAD also relaxed up to 8 starts each time with one nearby oxygen moved by about 1 Å. DFT tried up to three low forms from those, and any like forms from the other places, short of a hop, which lowered none of the structures. A wall's stated distance leaves out any slide or lean of under a fifth of a step. At its lowest place, the host's moves and any empty site count from a clean cell whose wall lies only about there, which can shift them by 0.1 Å or more. A climbing elastic band joins each place to the next. It began on the clean wall's path, and on another too where PET-MAD found a lower one from other orders of the moving rows. The values in r²SCAN, PBEsol, LDA and HSE06 are single points on the main method's structures, stretched to each one's own lattice, which tend to agree better than separate relaxations would. At this wall the LDA can favour the form halfway through a step, where it usually has no point. So its barriers, which count from a band's ends, can lie far under its highest climbs, as they did by 21 to 69% in three alloys that are rich in Zr. Our DFT code's energies are on a shifted 2×2×1 k-mesh, at a cutoff of 540 eV (510 in HSE06). Its search for lower electronic states was on for each of those points, which were closed shells, without spin.", "numerical_checks": "For 55 cases in AlN, GaN and ZnO, a cell of 1.5 or 2 times the area, with longer columns, changed 54 bindings by 0.012 eV on average (7% of their mean size, and 0.15 eV at most, though some under 0.04 eV rose by half or more), and one by 0.22 eV, or 46% (GaN's N vacancy with a charge of +3, which took another form in the wider cell). But the barrier through the defect, less the clean wall's, fell in 46 of the 47 that have one, on average by about 100% of its mean size, and in nine enough to change its sign. For three defects in PbTiO₃, at 2.25 times the area, those two changes were 27% and 87%. For six at HfO₂'s Pbca wall, at twice the area, they were 7% and 104%, and for a charged vacancy the second changed sign. At another of HfO₂'s (010) walls three bindings fell by 8 to 38%, most for a charged vacancy that had held the wall partway through a step. So barriers, and such bindings, hold only for the cell that is named. Other walls of fluorites, and the niobates, hadn't been compared so. In 16 cases VASP's bindings on the same structures differed by 4% on average. Three times as many shaken copies changed none of 15 defects in AlN, HfO₂ and PbTiO₃ by over 1 meV, but shakes can miss a lower form altogether. Only fluorites can have had such starts, and the method says if they did. ", "series": ["The 180° wall on (010), with the tetragonal pattern kept and the polar layers in register, moving so that each oxygen stays within its own tetrahedron of cations, in HfO₂, a bulk crystal strained across its polar axis, by +1% in both directions, with c relaxed, as in a film, with a defect at (0, 0, 0) of the non-polar parent's cell, in a supercell of 216 sites, changing the defect", "The 180° wall on (010), with the tetragonal pattern kept and the polar layers in register, moving so that each oxygen stays within its own tetrahedron of cations, in HfO₂, with Al in place of Hf, with a charge of −1, at (0, 0, 0) of the non-polar parent's cell, changing the biaxial strain"], "lab_check": "No measured wall energy, barrier or binding energy was found for HfO₂ or ZrO₂, so these values are unchecked. Of the first twelve 180° walls calculated in Hf₀.₅Zr₀.₅O₂, the main method's lowest is the one that is locally Pbca, which is the one that has been imaged (PMC8814215). That is a weak test, since earlier calculations agree. A preprint's line scans find more La at two of HfO₂'s walls than in the domains (arXiv:2603.15041), and our mark, set beforehand, was that La paired with a vacancy binds by over 0.05 eV at more than half of the walls. It does so at four of the six that were calculated, one of them by only 0.07 eV, and the other two give no binding, since the vacancy hops. That too is weak, as it tests only a sign, and our rule for telling a hop was settled after those runs.", "frame": "The wall lies in the xy plane, with the domain A above it and B below, and a step moves it upwards, so that B grows. From the non-polar parent, A's cations are shifted against its anions towards +x, and B's towards −x, and at a 90° wall both towards +z as well. A row is a line of atoms along x.", "meanings": "The binding energy is how far the lowest of the wall's places lies below the defect deep in the domain that it prefers. It's about zero or negative for a defect that repels the wall. The highest climb is the largest rise from any place to a later one as the wall passes, where steps beyond those calculated are taken to have the clean barrier.", "binding_energy_eV": {"r²SCAN+rVV10": 0.483, "r²SCAN": 0.529, "PBEsol": 0.496, "LDA": 0.444, "HSE06": 0.546}, "energy_deep_in_B_less_that_deep_in_A_eV": {"r²SCAN+rVV10": 0.0, "r²SCAN": 0.001, "PBEsol": 0.0, "LDA": 0.0, "HSE06": 0.001}, "clean_wall's_barrier_eV": {"r²SCAN+rVV10": 0.315, "r²SCAN": 0.33, "PBEsol": 0.288, "LDA": 0.255, "HSE06": 0.318}, "barrier_of_the_step_through_the_defect_upwards_and_downwards_eV": {"r²SCAN+rVV10": [0.1, 0.329], "r²SCAN": [0.052, 0.337], "PBEsol": [0.059, 0.335], "LDA": [0.126, 0.3], "HSE06": [0.035, 0.329]}, "highest_climb_to_pass_the_defect_upwards_and_downwards_eV": {"r²SCAN+rVV10": [0.798, 0.798], "r²SCAN": [0.86, 0.859], "PBEsol": [0.784, 0.784], "LDA": [0.7, 0.7], "HSE06": [0.865, 0.864]}, "agreement": "The methods agree on the sign of the defect's binding energy to the wall, and span 19% of the largest value. The methods agree on the sign of the barrier of the step through the defect, as the mean of its two directions, less the clean wall's, and span 69% of the largest value. The methods agree on the sign of the highest climb to pass the defect, in the harder direction, less the clean wall's barrier, and span 19% of the largest value.", "as_the_wall_passes": {"states": ["defect deep in A", "wall 8.9 Å below the defect", "top of band 1", "wall 2.4 Å below the defect", "top of band 2", "wall 1.3 Å above the defect", "top of band 3", "wall 6.3 Å above the defect", "defect deep in B"], "energies_eV": {"r²SCAN+rVV10": [0.0, -0.019, 0.192, -0.254, -0.154, -0.483, -0.091, -0.103, 0.0], "r²SCAN": [0.0, -0.02, 0.192, -0.243, -0.192, -0.529, -0.083, -0.108, 0.001], "PBEsol": [0.0, -0.017, 0.185, -0.22, -0.161, -0.496, -0.068, -0.083, 0.0], "LDA": [0.0, -0.016, 0.176, -0.271, -0.145, -0.444, -0.09, -0.079, 0.0], "HSE06": [0.0, -0.02, 0.179, -0.251, -0.217, -0.546, -0.085, -0.108, 0.001]}}, "in_r²SCAN+rVV10": {"clean_wall_energy_mJ_per_m2": 370, "single_domain": {"lattice_Å": {"a": 5.284, "b": 5.068, "c": 5.013}, "tensile_stress_GPa": {"a": 4.7, "b": 4.8, "c": 0.0}, "change_of_polarisation_as_the_wall_passes_by_Berry_phases_µC_per_cm2": 101.3}, "deep_in_A": {"Al in place of Hf": {"distances_to_the_nearest_counter_ions_Å": [1.9, 1.92, 1.98, 2.0, 2.05, 2.12, 2.8, 3.29], "Bader_charge": 2.6}, "furthest_move_of_a_host_atom": "O, by 0.33 Å"}, "deep_in_B": {"Al in place of Hf": {"distances_to_the_nearest_counter_ions_Å": [1.9, 1.92, 1.98, 2.0, 2.05, 2.12, 2.8, 3.29], "Bader_charge": 2.59}, "furthest_move_of_a_host_atom": "O, by 0.32 Å"}, "at_the_lowest_of_the_wall's_places": {"Al in place of Hf": {"distances_to_the_nearest_counter_ions_Å": [1.89, 1.89, 1.93, 1.97, 2.07, 2.08, 3.2, 3.22], "Bader_charge": 2.6}, "furthest_move_of_a_host_atom": "O, by 0.47 Å"}}, "from_the_last_filled_level_to_the_first_empty_one_on_the_k-mesh_deep_in_A_deep_in_B_and_at_the_lowest_place_eV": {"about": "The charged sheet bends the bands across this cell, which can narrow these by 1 eV or more, and in a squat cell its images can widen them. So they're neither the crystal's gap nor a lone defect's level.", "r²SCAN+rVV10": [4.67, 4.68, 4.43], "HSE06": [5.75, 5.76, 5.48], "with_the_walls_and_no_defect": {"r²SCAN+rVV10": 4.83, "HSE06": 5.97}}, "structure_in_r²SCAN+rVV10": {"about": "The atoms within 3.9 Å of the defect at the lowest of the wall's places, in Å from it.", "atoms": ["Al 0.000 0.000 0.000", "O 1.545 -0.511 -0.961", "O -0.831 0.945 -1.411", "O -1.417 -0.424 1.247", "O 1.009 1.401 0.945", "O -0.848 -1.704 -0.814", "O 1.037 -1.133 1.405", "Hf 2.336 -2.173 0.182", "O 1.697 2.187 -1.598", "O -1.628 2.186 1.722", "Hf -0.430 -1.817 2.639", "Hf 2.111 0.542 2.467", "Hf 2.352 0.403 -2.539", "Hf -2.690 -2.226 0.153", "Hf -0.126 -2.527 -2.488", "O -3.404 -0.536 -0.953", "O 0.378 0.019 3.584", "Hf -2.561 0.428 -2.500", "Hf -0.109 2.706 -2.458", "Hf -2.750 0.534 2.511", "O 3.510 -0.477 1.306", "O -0.881 3.602 -0.837", "Hf 2.323 3.057 0.153", "O 1.630 -3.158 -1.492"]}, "run_times": ["r²SCAN+rVV10 relaxation of the unit cell in our DFT code, with starts or steps proposed by the learned potential PET-MAD, and its Berry phases, 2 runs (12 atoms): 72 to 73 s each on 8 vCPUs (AMD EPYC).", "r²SCAN+rVV10 relaxations and elastic bands of a clean wall in our DFT code, with starts or steps proposed by the learned potential PET-MAD and a rough term for long-range fields (108 atoms): 2,354 s on 16 vCPUs (AMD EPYC).", "r²SCAN+rVV10 single points in our DFT code, with a search for lower electronic states, 3 runs (108 to 216 atoms): 1,049 to 4,572 s each on 16 vCPUs (Intel Xeon, Intel Xeon 6975P-C).", "r²SCAN+rVV10 relaxations and elastic bands of the clean wall in the defect's cell, in our DFT code, with starts or steps proposed by the learned potential PET-MAD (216 atoms): 4,756 s on 32 vCPUs (AMD EPYC).", "r²SCAN+rVV10 relaxations of the defect with the wall at one place, in our DFT code, with starts or steps proposed by the learned potential PET-MAD, 6 runs (216 atoms): 387 to 930 s each on 16 vCPUs (AMD EPYC, Intel Xeon).", "r²SCAN+rVV10 relaxations in our DFT code, where the defect's forms at the wall's places differed, from each other's (216 atoms): 6,104 s on 16 vCPUs (AMD EPYC).", "a search by the learned potential PET-MAD for forms of the defect with one anion moved far, and r²SCAN+rVV10 relaxations in our DFT code of any low ones, 6 runs: 118 to 144 s each on 16 vCPUs (AMD EPYC, Intel Xeon).", "r²SCAN+rVV10 elastic bands of one step of the wall, in our DFT code, with starts or steps proposed by the learned potential PET-MAD, 3 runs (216 atoms): 2,836 to 5,610 s each on 16 vCPUs (AMD EPYC, Intel Xeon).", "r²SCAN relaxation of the unit cell in our DFT code, with starts or steps proposed by the learned potential PET-MAD, and its Berry phases, 2 runs (12 atoms): 61 to 86 s each on 8 vCPUs (AMD EPYC).", "r²SCAN single points in our DFT code, with a search for lower electronic states, 2 runs (216 atoms): 2,198 to 4,546 s each on 16 vCPUs (AMD EPYC 9755, Intel Xeon).", "PBEsol relaxation of the unit cell in our DFT code, with starts or steps proposed by the learned potential PET-MAD, and its Berry phases, 2 runs (12 atoms): 63 to 69 s each on 8 vCPUs (AMD EPYC).", "PBEsol single points in our DFT code, with a search for lower electronic states, 2 runs (216 atoms): 446 to 1,385 s each on 16 vCPUs (AMD EPYC, AMD EPYC 9755).", "LDA relaxation of the unit cell in our DFT code, with starts or steps proposed by the learned potential PET-MAD, and its Berry phases, 2 runs (12 atoms): 55 to 124 s each on 8 vCPUs (AMD EPYC).", "LDA single points in our DFT code, with a search for lower electronic states, 2 runs (216 atoms): 592 to 1,331 s each on 16 vCPUs (AMD EPYC 9755, Intel Xeon).", "HSE06 relaxation of the unit cell in our DFT code, with starts or steps proposed by the learned potential PET-MAD, 2 runs (12 atoms): 63 to 126 s each on 8 vCPUs (AMD EPYC).", "HSE06 single points in our DFT code, with a search for lower electronic states, 2 runs (216 atoms): 176 to 312 s each on one H100."]}